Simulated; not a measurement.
{"material": "rock-salt BaO with 1 Mg for Ba in 16 formula units, stress-free", "wanted": "its permittivity, soft modes and gap, as a capacitor's dielectric", "series": ["rock-salt MO with 1 Mg for M in 16 formula units, stress-free: M changes", "rock-salt BaO with n times 1 Mg for Ba, with its cations in a quasi-random order, stress-free: the share changes", "rock-salt BaO with 1 M for Ba in 16 formula units, stress-free: M changes"], "method": "Plane-wave PAW DFT in VASP 6.6.1 (a patched build, r10), at 0 K and without spin, in a neutral periodic cell, Ba₁₅MgO₁₆. It has a cutoff of 600 eV, mostly the GW potentials, a correction for Pulay stress, and 16 k-points, moved a quarter of a step off Γ. The learned potential PET-MAD searched for distortions from 34 shaken starts, and PBEsol relaxed its lowest minimum. Each functional relaxed the atoms and the lattice itself, and went on downhill wherever a vibration at Γ was unstable, alone or with a strain, whose stiffness was taken from the learned potential. So only distortions with this cell's period were tried. Force constants are by central differences: along all 93 directions in PBEsol, and along the soft and polar ones (35 in r²SCAN+rVV10 and 34 in the LDA) in the others, with PBEsol's between the rest. Optical permittivities and Born charges are by perturbation theory, which VASP doesn't have for meta-GGAs. So each permittivity that is labelled r²SCAN+rVV10 has that functional's structure and forces, but PBEsol's optical part and Born charges on that structure. For fields of 1 MV/cm, the atoms are relaxed at fixed strain under the field's forces on their zero-field Born charges, with the symmetry that the field leaves. Gaps are on a finer mesh through Γ. A hybrid's is for the r²SCAN+rVV10 structure, as PBEsol's gap there plus the hybrid's change from it on a coarse mesh. The dielectric-dependent hybrid is PBE0 with its share of exact exchange set to 1 over PBEsol's mean optical permittivity there.", "definitions": "Permittivities are relative and at fixed strain, for one domain with classical ions at 0 K, and have no part from moving walls, hopping defects or carriers. a, b and c are the conventional axes of the ideal rock-salt structure, as this cell deforms them. Where it shears them, values along a, b and c are along the three perpendicular directions that lie nearest to them. A mean is a third of the trace. A numerical range is for every force constant being 0.1 eV/Å² stiffer or softer, and a permittivity is given as over a value where a direction that carries a dipole is too flat to resolve. The permittivity between two fields is the change in electric displacement over the change in field, each applied to the relaxed cell. An axis's soft mode is the lowest transverse vibration that gives at least a tenth of the ions' permittivity along it, or else the one that gives most. Where several give about a tenth, a slight change in the forces can change which that is. A negative frequency is an imaginary one. A polar distortion is one that allows a polarisation which the ions on their ideal sites wouldn't, and may be only a dopant's off-centring. Shifts are from the nearest ideal sites, less the anions' mean shift. Their polarisation has no part from the electrons, and includes that of the atoms that move around a dopant or vacancy, which isn't ferroelectricity. Space groups hold within 0.012 Å, and coordinations are Hoppe's effective ones. A cell's framework is the bonds of the cations on Ba's sites, up to 1.3 times each one's mean length. The cell counts as its phase while it keeps most of the ideal framework's bonds, gains few others, and keeps roughly its shape, so it may be tilted, distorted, or rebuilt around a dopant.", "known_errors": ["Against measurements, where the first method is judged by marks that were set beforehand. In these checks alone, a cell with any polar distortion counts as having a 1/ε of 0, since none of the measured crystals is ferroelectric.", "1/ε of rock-salt oxides at room temperature, in r²SCAN+rVV10, PBEsol and the LDA: 4 values are off by a mean 20%, 32% and 29%, or with signs −18%, −32% and −27% (mark 20%). That passes.", "1/ε between undoped oxides or their axes, in r²SCAN+rVV10, PBEsol and the LDA: 20 changes are off by 23%, 24% and 26% of their mean size (mark 50%); the sign is right in 20, 20 and 20 of 20 (mark 80%). That passes. Scored again afterwards, with each polar cell's own permittivity: 20 changes are off by 24%, 26% and 26% of their mean size; the sign is right in 20, 19 and 20 of 20.", "1/ε with doping or alloying, in rutile, perovskites and MgO, where Al in rutile has only a sign, in r²SCAN+rVV10, PBEsol and the LDA: 7 changes are off by 132%, 122% and 136% of their mean size (mark 50%); the sign is right in 8, 5 and 7 of 10 (mark 80%). That misses. Scored again afterwards, with each polar cell's own permittivity: 7 changes are off by 62%, 72% and 63% of their mean size; the sign is right in 8, 6 and 7 of 10.", "The permittivity in a field has no check against measurements for such oxides.", "Undoped oxides' soft modes at room temperature, in r²SCAN+rVV10, PBEsol and the LDA: 11 values are off by a mean 17%, 27% and 15%, or with signs −14%, −27% and −9% (mark 15%). That misses.", "Undoped oxides' lattice constants at room temperature, in r²SCAN+rVV10, PBEsol and the LDA: 12 values are off by a mean 0.2%, 0.3% and 1.2%, or with signs −0.2%, −0.3% and −1.2% (mark 0.5%). That passes.", "Undoped oxides' optical permittivity, which for the first method is PBEsol's on its structure, in r²SCAN+rVV10, PBEsol and the LDA: 7 values are off by a mean 15%, 16% and 15%, or with signs 15%, 16% and 15% (mark 10%). That misses.", "Undoped oxides' gaps, mostly optical ones, in HSE06, the dielectric-dependent hybrid, r²SCAN+rVV10, PBEsol and the LDA: 18 values are off by a mean 8%, 6%, 29%, 42% and 40%, or with signs −2.6%, 3.0%, −29%, −42% and −40% (mark 10%); 11 changes are off by 38%, 20%, 38%, 48% and 43% of their mean size (mark 50%); the sign is right in 10, 11, 10, 9 and 10 of 11 (mark 80%). That passes.", "A finer k-mesh moved a soft mode's force constant by up to 0.1 eV/Å² in rutile, anatase and SrTiO₃, which is about 3% of a permittivity of 100, and 30% of one of 1,000. Equivalent axes can differ by as much. Four cases were repeated whole on finer meshes, which moved their gaps by under 1%.", "In the first 63 repeats in Quantum ESPRESSO, with other potentials, PBEsol's 1/ε differed by a median 3%. Soft crystals differed more: KTaO₃'s permittivity was about 330 here and 2,500 there, and BaO's 109 and 75.", "A doped cell is one arrangement, and not an average over them. So the arrangement, and the cell's shape, can decide the sign of a change, and of a trend with the share.", "The learned potential slightly favours polar forms. Of the first 135 cells that were searched again from another seed, two ended lower, by 1 and 4 meV per formula unit. "], "doubts": ["Some of these results are doubtful; see the notes after them."], "static_permittivity_along_a_b_c": {"r²SCAN+rVV10": [34.9, 34.9, 34.9], "PBEsol": [51.0, 51.0, 51.0], "LDA": [45.7, 45.7, 45.7]}, "mean_static_permittivity": {"r²SCAN+rVV10": 34.9, "PBEsol": 51.0, "LDA": 45.7}, "principal_static_permittivities": {"r²SCAN+rVV10": [34.3, 35.3, 35.3], "PBEsol": [49.9, 51.5, 51.5], "LDA": [44.3, 46.3, 46.3]}, "optical_permittivity_along_a_b_c": {"PBEsol on the r²SCAN+rVV10 structure": [4.25, 4.25, 4.25], "PBEsol": [4.26, 4.26, 4.26], "LDA": [4.29, 4.29, 4.29]}, "along c (the most polarisable axis in PBEsol)": {"static_permittivity's_numerical_range": {"r²SCAN+rVV10": [33.3, 36.8], "PBEsol": [47.1, 55.7], "LDA": [42.7, 49.2]}, "permittivity_between_fields_of_±1_MV_per_cm": {"r²SCAN+rVV10": 34.8, "PBEsol": 49.8, "LDA": 44.5}, "polarisation_gained_in_each_field_uC_per_cm2": {"r²SCAN+rVV10": [2.94, 3.04], "PBEsol": [4.1, 4.55], "LDA": [3.72, 3.98]}, "energy_stored_in_each_field_J_per_cm3": {"r²SCAN+rVV10": [1.46, 1.52], "PBEsol": [2.0, 2.28], "LDA": [1.81, 1.98]}}, "soft_mode_along_a_b_c_per_cm": {"r²SCAN+rVV10": [129, 129, 129], "PBEsol": [105, 105, 105], "LDA": [116, 116, 116]}, "its_share_of_the_ions'_permittivity": {"r²SCAN+rVV10": [0.37, 0.37, 0.37], "PBEsol": [0.2, 0.2, 0.2], "LDA": [0.46, 0.46, 0.46]}, "the_cell's_lowest_and_highest_optical_vibration_per_cm": {"PBEsol": [48, 482]}, "gap_eV": {"r²SCAN+rVV10": 2.56, "PBEsol": 2.14, "LDA": 2.01, "HSE06": 3.59, "dielectric-dependent hybrid": 4.19}, "dielectric-dependent_hybrid's_share_of_exact_exchange": 0.235, "space_group": {"r²SCAN+rVV10": "R3m, with a polar distortion", "PBEsol": "R3m, with a polar distortion", "LDA": "R3m, with a polar distortion"}, "a_b_c_A": {"r²SCAN+rVV10": [5.491, 5.491, 5.491], "PBEsol": [5.464, 5.464, 5.464], "LDA": [5.408, 5.408, 5.408]}, "angles_deg": {"r²SCAN+rVV10": [90.3, 89.7, 90.3], "PBEsol": [90.3, 89.7, 90.3], "LDA": [90.2, 89.8, 90.2]}, "volume_per_formula_unit_A3": {"r²SCAN+rVV10": 41.39, "PBEsol": 40.77, "LDA": 39.53}, "mean_polar_shift_of_Ba_along_a_b_c_A": {"r²SCAN+rVV10": [0.057, -0.057, 0.057], "PBEsol": [0.064, -0.064, 0.064], "LDA": [0.059, -0.059, 0.059]}, "polarisation_of_the_ions'_shifts_by_formal_charges_uC_per_cm2": {"r²SCAN+rVV10": 11.4, "PBEsol": 12.5, "LDA": 12.1}, "what_explains_them_in_r²SCAN+rVV10": {"by_element": {"Ba": {"mean_bond_A": 2.741, "shortest_bond_A": 2.528, "coordination": 5.8, "largest_shift_A": 0.18, "mean_PBEsol_born_charge_along_a_b_c_e": [2.72, 2.72, 2.72]}, "Mg": {"mean_bond_A": 1.966, "shortest_bond_A": 1.966, "coordination": 3.0, "largest_shift_A": 0.89, "mean_PBEsol_born_charge_along_a_b_c_e": [1.89, 1.89, 1.89]}, "O": {"largest_shift_A": 0.38, "mean_PBEsol_born_charge_along_a_b_c_e": [-2.67, -2.67, -2.67]}}, "framework's_bonds": {"ideal": 96, "lost": 3, "new": 0}, "valence_edge": {"over_the_mean_potential_at_the_oxygen_cores_eV": 121.32, "elements'_shares": {"O": 0.85, "Ba": 0.14}}, "conduction_edge": {"over_the_mean_potential_at_the_oxygen_cores_eV": 123.88, "elements'_shares": {"Ba": 0.87, "O": 0.12}}}, "changes": {"from": "rock-salt BaO, stress-free", "1000 over the mean static permittivity": {"r²SCAN+rVV10": 9.8, "PBEsol": 10.4, "LDA": 11.4, "methods_agree_on_the_sign": "yes"}, "the permittivity between fields of ±1 MV/cm along the most polarisable axis": {"r²SCAN+rVV10": -16.5, "PBEsol": -38.4, "LDA": -37.7, "methods_agree_on_the_sign": "yes"}, "the gap, in eV": {"r²SCAN+rVV10": 0.28, "PBEsol": 0.3, "LDA": 0.34, "HSE06": 0.28, "dielectric-dependent hybrid": 0.29, "methods_agree_on_the_sign": "yes"}}, "r²SCAN+rVV10_structure": {"cell_A": [[5.491, 5.462, 5.491], [5.462, 5.491, -5.491], [-5.52, 5.52, -5.52]], "fractional_positions": {"Ba": "0.2500 0.9952 0.7424; 0.0040 0.2500 0.2411; 0.0098 0.9995 0.0051; 0.9995 0.7407 0.7546; 0.9952 0.5048 0.4876; 0.5048 0.2500 0.7424; 0.2500 0.4960 0.2411; 0.2500 0.7425 0.5058; 0.4960 0.0040 0.4871; 0.7407 0.0098 0.2453; 0.7575 0.2500 0.5058; 0.7593 0.5005 0.7546; 0.4902 0.7593 0.2453; 0.5005 0.4902 0.0051; 0.7425 0.7575 0.9982", "Mg": "0.2500 0.2500 0.9148", "O": "0.9964 0.0009 0.5029; 0.0403 0.2500 0.7831; 0.9749 0.5251 0.0026; 0.4597 0.0403 0.9928; 0.2500 0.9749 0.2777; 0.4991 0.5036 0.5029; 0.0009 0.7527 0.2538; 0.2500 0.4597 0.7831; 0.2500 0.2500 0.4977; 0.5251 0.2500 0.2777; 0.7527 0.9964 0.7565; 0.5036 0.7473 0.7565; 0.2500 0.7494 0.9943; 0.7473 0.4991 0.2538; 0.7506 0.2500 0.9943; 0.7494 0.7506 0.4937"}}, "notes_on_the_results": {"doubts": ["In r²SCAN+rVV10, PBEsol and the LDA the cell is polar, so its permittivity may be a frozen ferroelectric's, and far from that at room temperature."]}, "run_times": ["a search with the learned potential PET-MAD, 3 runs (16 to 32 atoms): 26 to 88 s each on 16 vCPUs (AMD EPYC).", "PBEsol relaxation in VASP, 2 runs (32 atoms): 475 to 791 s each on 32 vCPUs (AMD EPYC).", "PBEsol forces on displaced atoms in VASP, 3 runs (32 atoms): 1,992 to 2,114 s each on 32 vCPUs (AMD EPYC, Intel Xeon).", "r²SCAN+rVV10 relaxation in VASP, 2 runs (32 atoms): 1,249 to 2,078 s each on 32 vCPUs (AMD EPYC).", "PBEsol permittivity and Born charges by perturbation theory in VASP, 2 runs (32 atoms): 1,954 to 5,596 s each on 32 vCPUs (AMD EPYC).", "r²SCAN+rVV10 forces on displaced atoms in VASP, 7 runs (32 atoms): 1,052 to 2,276 s each on 32 vCPUs (AMD EPYC, Intel Xeon).", "r²SCAN+rVV10 relaxation under constant forces in VASP, 2 runs (32 atoms): 1,953 to 2,030 s each on 32 vCPUs (AMD EPYC).", "r²SCAN+rVV10 levels on a fine mesh in VASP (32 atoms): 666 s on 32 vCPUs (AMD EPYC).", "PBEsol relaxation under constant forces in VASP, 2 runs (32 atoms): 476 to 523 s each on 32 vCPUs (AMD EPYC).", "PBEsol levels on a fine mesh in VASP, 2 runs (32 atoms): 509 to 752 s each on 32 vCPUs (AMD EPYC).", "LDA relaxation in VASP (32 atoms): 430 s on 32 vCPUs (AMD EPYC).", "LDA forces on displaced atoms in VASP, 4 runs (32 atoms): 402 to 1,554 s each on 32 vCPUs (AMD EPYC).", "LDA permittivity and Born charges by perturbation theory in VASP (32 atoms): 3,144 s on 32 vCPUs (AMD EPYC).", "LDA relaxation under constant forces in VASP, 2 runs (32 atoms): 507 to 514 s each on 32 vCPUs (AMD EPYC).", "LDA levels on a fine mesh in VASP (32 atoms): 436 s on 32 vCPUs (AMD EPYC).", "HSE06 single point in VASP, 3 runs (16 to 32 atoms): 140 to 2,246 s each on 32 vCPUs (AMD EPYC).", "dielectric-dependent hybrid single point in VASP (32 atoms): 2,645 s on 32 vCPUs (AMD EPYC).", "PBEsol relaxation in VASP, 4 runs (16 atoms): 27 to 214 s each on 16 vCPUs (AMD EPYC, Intel Xeon).", "PBEsol forces on displaced atoms in VASP, 2 runs (16 atoms): 86 to 486 s each on 16 vCPUs (AMD EPYC).", "r²SCAN+rVV10 relaxation in VASP, 2 runs (16 atoms): 439 to 1,218 s each on 16 vCPUs (AMD EPYC).", "PBEsol permittivity and Born charges by perturbation theory in VASP, 2 runs (16 atoms): 111 to 1,070 s each on 16 vCPUs (AMD EPYC, Intel Xeon).", "r²SCAN+rVV10 forces on displaced atoms in VASP, 3 runs (16 atoms): 383 to 1,448 s each on 16 vCPUs (AMD EPYC).", "LDA relaxation in VASP, 2 runs (16 atoms): 36 to 287 s each on 16 vCPUs (AMD EPYC, Intel Xeon).", "LDA forces on displaced atoms in VASP, 2 runs (16 atoms): 42 to 439 s each on 16 vCPUs (AMD EPYC).", "PBEsol levels on a fine mesh in VASP, 2 runs (16 atoms): 38 to 188 s each on 16 vCPUs (AMD EPYC, Intel Xeon)."]}